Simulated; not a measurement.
{"material": "amorphous SiO₂/largely crystalline HfO₂ with an oxide layer of 75% Tb and 25% P", "family": "dipole layers between amorphous silica and largely crystalline hafnia", "design": {"dopant": "Tb", "codopant": "P", "share": 25}, "added_cations_1e14_per_cm2": {"P": 1.81, "Tb": 5.44}, "method": "Learned potentials made this structure. NEP89 quenched the two films, and PET-MAD relaxed them, and then, with every mass set to 25 u, melted the middle of the stack at 5000 K, held it at 3200 K for 4.5 ps, cooled it to 1400 K in 9 ps and then to 100 K, and relaxed it. r²SCAN in our DFT code at 500 eV (PAW, Γ point, dipole correction) then relaxed it for up to 12 steps, towards 0.12 eV/Å. Atoms tagged 0 stayed where the potentials put them, and those tagged 2 moved as one body. The undoped stacks' and crystalline oxides' values were calculated beforehand in our DFT code, with the same PAW files. A threshold shift is the vacuum step of a blank, which is the same stack with a layer of HfO₂, less this stack's. The learned potential is poor for open 4f shells, so it melted Y in place of Tb, and only the DFT relaxation tells the two apart. There Tb is trivalent, with its 4f electrons held in the core, so their levels are left out of the gap. In trials with P alone, no chain of bonds joined the silica to the hafnia in 3 of 16 cells. The shift of such a cell is that of two separate faces with the oxide between them, and not of a bonded gate stack.", "check_against_measurements": "This method missed its check: for six elements, differences between mean shifts were 0.32 V off, where 0.25 was allowed and predicting no change gives 0.44. That supports a large change's direction, and not its size. The other quantities are unchecked. No measured shift was compared for P. No measured shift was compared for Tb.", "limits": "There is no silicon channel, gate metal or fixed charge, and the layer was put at the interface by hand. The potentials have no explicit long-range electrostatics. PET-MAD's energies favour large dipoles more than r²SCAN's do, so it probably exaggerates differences between layers. The slab's free faces can set its gap. The melt's height is fixed by an assumed volume for each oxide, which the added thickness mostly repeats.", "note": "This is one small glass. Its step scatters from glass to glass by 0.6 to 1.2 V, depending on the layer, so only the mean of many is a prediction. A state's shares are as our DFT code divides it among the atoms, and another division would give other shares.", "caution": "Some of these results are doubtful; see the notes after them.", "zero_of_the_shifts": "The blank only adds HfO₂ to HfO₂, which should shift nothing, yet its vacuum step lies 0.26 ± 0.05 V from that of the stack with no layer, for an unknown cause. So the zero of these shifts is unsure by about that much, and those from the blank were mostly more negative than the measured ones.", "threshold_shift_of_all_cells_V": {"mean": -0.314, "standard_error": 0.079, "cells": 126, "mean_from_the_stack_with_no_layer": -0.048}, "r2SCAN": {"vacuum_step_hafnia_less_silica_eV": -0.629, "slab_gap_eV": 4.351, "highest_filled_state_shares": {"Si": 0.0, "O": 0.96, "Hf": 0.04, "P": 0.0, "Tb": 0.0}, "lowest_empty_state_shares": {"Si": 0.0, "O": 0.43, "Hf": 0.55, "P": 0.0, "Tb": 0.02}, "threshold_shift_V": -0.775, "largest_force_left_eV_per_angstrom": 0.058, "dopants": {"P": {"effective_coordination_number": 3.98, "oxygen_bond_angstrom": 1.538, "share_of_its_oxygens_on_Si": 0.0, "share_of_its_oxygens_on_Hf": 0.38}, "Tb": {"effective_coordination_number": 5.36, "oxygen_bond_angstrom": 2.295, "share_of_its_oxygens_on_Si": 0.04, "share_of_its_oxygens_on_Hf": 0.81}}, "Si_O_Si_bridges": 46, "oxygens_on_one_Si": 4, "O_O_bonds": 0}, "structure_from_the_learned_potentials": {"cell_angstrom": [10.5, 10.5, 29.0], "elements": "Si O Si O O Si Si O Si O O O O Si O Si O O O O Si O Si O O Si Si Si O O O O Si O O Si O O O Si O O O Si O Si O O O O O O O Si Si O O O O O O O Si Si Si O Si O O Si O O O Hf O O O Hf Hf O Hf O O O O O O O O O O Hf O O O Hf O O O Hf O O O O O Hf O O O Hf O Hf O Hf Hf O Hf O O O O O Hf Hf O Hf Hf O O O Hf O Hf Hf O O Hf O O O Hf O Hf Hf O O P Tb O O O Tb O O Tb O O O O Tb O O O P Tb Tb", "tags": "0000110001101111111110100001111010101101010011010100110011100000000011001221112122121221222111111121221122212212212212111222111122122112212221111111111111111111111111", "positions_angstrom": [[4.75, 7.036, 8.393], [2.42, 5.132, 5.647], [0.911, 1.338, 5.912], [9.968, 1.146, 5.143], [8.192, 0.014, 11.528], [7.314, 5.596, 9.076], [4.015, 5.354, 6.025], [6.361, 6.863, 8.603], [9.177, 10.267, 5.576], [10.15, 7.596, 9.454], [5.54, 0.539, 11.604], [8.077, 5.046, 7.746], [3.76, 4.354, 12.735], [4.148, 0.792, 10.797], [6.824, 4.334, 10.019], [0.69, 7.983, 12.337], [2.714, 4.302, 10.198], [0.917, 7.713, 13.88], [4.486, 0.985, 9.219], [1.936, 8.931, 9.203], [1.666, 4.853, 9.088], [4.184, 5.686, 7.634], [2.94, 8.504, 10.405], [8.884, 2.545, 7.858], [4.571, 6.675, 5.237], [6.017, 2.934, 6.0], [1.333, 4.062, 6.241], [7.007, 1.025, 11.124], [2.076, 7.698, 11.513], [10.12, 6.78, 11.908], [3.365, 9.913, 11.068], [9.097, 10.41, 7.216], [10.254, 3.057, 12.506], [2.568, 8.235, 5.256], [3.346, 2.035, 11.523], [8.727, 3.839, 6.885], [0.076, 9.421, 11.796], [7.036, 1.131, 9.496], [7.56, 3.459, 5.795], [9.858, 6.29, 10.383], [10.188, 4.301, 6.248], [7.16, 2.47, 11.796], [1.618, 2.688, 5.406], [0.97, 7.788, 8.609], [1.854, 6.404, 8.638], [9.778, 0.209, 11.191], [4.386, 8.223, 7.333], [10.278, 1.562, 11.892], [6.209, 0.022, 7.252], [9.887, 0.549, 9.596], [0.701, 8.116, 7.074], [10.209, 9.089, 5.056], [0.172, 4.992, 9.799], [2.783, 3.619, 11.684], [6.171, 10.5, 5.622], [0.667, 1.459, 7.512], [8.27, 6.228, 10.227], [6.76, 5.019, 12.618], [4.138, 7.546, 9.828], [5.818, 1.536, 5.161], [7.659, 10.104, 5.046], [1.819, 3.884, 7.762], [4.148, 8.184, 5.71], [5.887, 1.155, 8.362], [1.2, 8.951, 5.77], [4.926, 4.071, 5.608], [9.696, 1.158, 8.102], [5.078, 9.391, 5.121], [9.112, 4.042, 11.792], [7.467, 4.028, 11.534], [1.77, 10.483, 5.782], [5.759, 2.565, 7.571], [0.353, 9.47, 18.836], [4.343, 2.534, 23.53], [0.343, 9.538, 21.941], [8.9, 3.243, 16.999], [3.672, 3.043, 19.061], [5.961, 9.5, 19.686], [7.009, 7.784, 22.427], [4.542, 4.81, 16.188], [4.346, 6.033, 23.528], [3.2, 0.785, 23.951], [7.92, 9.527, 18.827], [5.642, 7.783, 23.899], [9.297, 7.48, 20.164], [0.345, 6.036, 21.941], [5.594, 9.537, 21.943], [9.892, 1.857, 19.472], [0.39, 4.284, 23.896], [8.119, 2.534, 22.138], [8.122, 6.035, 22.136], [8.761, 5.434, 16.708], [6.663, 7.748, 20.378], [6.87, 0.83, 20.363], [9.237, 4.928, 18.942], [2.61, 9.577, 19.241], [7.375, 4.788, 15.364], [1.897, 0.731, 20.284], [8.45, 4.285, 23.949], [7.706, 6.15, 19.756], [5.591, 2.536, 21.942], [3.202, 7.786, 23.95], [9.993, 2.934, 14.082], [1.953, 7.914, 20.237], [0.34, 2.534, 21.938], [9.595, 2.534, 23.526], [3.199, 4.285, 23.954], [6.603, 2.492, 18.288], [5.641, 4.284, 23.899], [9.598, 9.534, 23.529], [2.365, 2.928, 15.311], [9.594, 6.034, 23.526], [0.393, 0.786, 23.898], [5.214, 4.715, 14.094], [1.758, 4.285, 22.425], [2.872, 9.536, 22.139], [0.414, 3.025, 15.851], [5.594, 6.034, 21.942], [5.276, 10.205, 14.71], [4.408, 0.402, 19.66], [1.478, 4.363, 20.317], [8.452, 0.787, 23.954], [4.345, 9.535, 23.528], [7.008, 0.785, 22.428], [0.193, 5.063, 15.842], [8.429, 3.04, 19.02], [9.505, 9.456, 20.112], [7.56, 0.338, 15.704], [2.869, 2.536, 22.14], [2.872, 6.034, 22.139], [5.294, 2.172, 19.828], [5.642, 0.786, 23.9], [1.758, 0.784, 22.424], [0.879, 7.036, 15.786], [4.456, 8.59, 18.651], [8.12, 9.535, 22.145], [1.76, 7.785, 22.425], [8.934, 7.101, 15.475], [8.451, 7.782, 23.953], [0.392, 7.786, 23.897], [7.008, 4.285, 22.425], [7.098, 4.229, 20.26], [3.45, 3.353, 17.025], [1.304, 2.548, 19.606], [5.606, 2.788, 14.261], [10.234, 6.981, 17.563], [1.338, 10.387, 16.159], [7.574, 6.821, 13.855], [0.319, 1.017, 16.39], [5.527, 6.688, 14.53], [1.26, 3.627, 12.243], [0.623, 6.296, 19.559], [7.217, 6.36, 17.858], [1.426, 3.203, 17.719], [4.857, 7.086, 16.639], [0.446, 9.117, 16.086], [2.127, 0.07, 14.879], [2.671, 7.021, 16.489], [6.541, 8.695, 16.311], [6.853, 2.499, 16.02], [7.382, 9.006, 13.972], [4.601, 1.897, 16.501], [2.338, 10.279, 17.341], [6.648, 9.709, 15.117], [8.876, 8.825, 16.96], [3.892, 1.357, 14.483]]}, "structure_after_r2SCAN": {"cell_angstrom": [10.5, 10.5, 29.0], "elements": "Si O Si O O Si Si O Si O O O O Si O Si O O O O Si O Si O O Si Si Si O O O O Si O O Si O O O Si O O O Si O Si O O O O O O O Si Si O O O O O O O Si Si Si O Si O O Si O O O Hf O O O Hf Hf O Hf O O O O O O O O O O Hf O O O Hf O O O Hf O O O O O Hf O O O Hf O Hf O Hf Hf O Hf O O O O O Hf Hf O Hf Hf O O O Hf O Hf Hf O O Hf O O O Hf O Hf Hf O O P Tb O O O Tb O O Tb O O O O Tb O O O P Tb Tb", "tags": "0000110001101111111110100001111010101101010011010100110011100000000011001221112122121221222111111121221122212212212212111222111122122112212221111111111111111111111111", "positions_angstrom": [[4.75, 7.036, 8.393], [2.42, 5.132, 5.647], [0.911, 1.338, 5.912], [9.968, 1.146, 5.143], [8.182, -0.003, 11.5], [7.302, 5.592, 9.059], [4.015, 5.354, 6.025], [6.361, 6.863, 8.603], [9.177, 10.267, 5.576], [10.144, 7.593, 9.44], [5.516, 0.565, 11.579], [8.077, 5.046, 7.746], [3.694, 4.408, 12.669], [4.126, 0.807, 10.765], [6.81, 4.305, 9.945], [0.715, 7.97, 12.268], [2.712, 4.314, 10.159], [1.093, 7.674, 13.764], [4.474, 0.982, 9.19], [1.948, 8.954, 9.145], [1.658, 4.867, 9.068], [4.184, 5.686, 7.634], [2.942, 8.528, 10.353], [8.884, 2.545, 7.858], [4.571, 6.675, 5.237], [6.017, 2.934, 6.0], [1.333, 4.062, 6.241], [7.0, 1.012, 11.108], [2.053, 7.665, 11.384], [10.104, 6.784, 11.886], [3.346, 9.928, 11.04], [9.097, 10.41, 7.216], [10.206, 3.064, 12.428], [2.568, 8.235, 5.256], [3.332, 2.053, 11.496], [8.727, 3.839, 6.885], [0.081, 9.41, 11.762], [7.036, 1.115, 9.482], [7.56, 3.459, 5.795], [9.842, 6.283, 10.362], [10.188, 4.301, 6.248], [7.174, 2.46, 11.757], [1.618, 2.688, 5.406], [0.97, 7.788, 8.609], [1.863, 6.414, 8.622], [9.768, 0.197, 11.179], [4.386, 8.223, 7.333], [10.265, 1.545, 11.883], [6.209, 0.022, 7.252], [9.886, 0.548, 9.587], [0.701, 8.116, 7.074], [10.209, 9.089, 5.056], [0.157, 5.001, 9.748], [2.741, 3.636, 11.641], [6.171, 10.5, 5.622], [0.667, 1.459, 7.512], [8.254, 6.226, 10.208], [6.74, 5.049, 12.473], [4.154, 7.571, 9.815], [5.818, 1.536, 5.161], [7.659, 10.104, 5.046], [1.819, 3.884, 7.762], [4.148, 8.184, 5.71], [5.887, 1.155, 8.362], [1.2, 8.951, 5.77], [4.926, 4.071, 5.608], [9.696, 1.158, 8.102], [5.078, 9.391, 5.121], [9.099, 4.04, 11.656], [7.453, 4.015, 11.455], [1.77, 10.483, 5.782], [5.759, 2.565, 7.571], [0.46, 9.609, 18.516], [4.469, 2.748, 23.244], [0.469, 9.752, 21.655], [8.962, 3.328, 16.806], [3.712, 3.184, 18.826], [6.096, 9.696, 19.391], [7.135, 7.998, 22.141], [4.59, 4.859, 15.994], [4.471, 6.247, 23.243], [3.326, 0.999, 23.666], [8.048, 9.748, 18.555], [5.768, 7.997, 23.613], [9.423, 7.705, 19.895], [0.471, 6.25, 21.655], [5.719, 9.751, 21.657], [9.916, 1.959, 19.278], [0.516, 4.498, 23.61], [8.245, 2.748, 21.852], [8.247, 6.248, 21.85], [8.815, 5.54, 16.493], [6.797, 7.959, 20.087], [6.983, 1.064, 20.068], [9.326, 5.057, 18.71], [2.745, 9.759, 18.941], [7.411, 4.906, 15.174], [1.99, 0.905, 19.995], [8.575, 4.498, 23.663], [7.847, 6.343, 19.508], [5.716, 2.749, 21.657], [3.327, 7.999, 23.665], [9.869, 3.012, 13.984], [2.1, 8.128, 19.966], [0.466, 2.747, 21.652], [9.72, 2.747, 23.24], [3.324, 4.499, 23.668], [6.626, 2.719, 18.046], [5.766, 4.497, 23.613], [9.723, 9.747, 23.244], [2.369, 2.965, 15.11], [9.72, 6.247, 23.24], [0.519, 0.999, 23.612], [5.204, 4.812, 13.957], [1.884, 4.498, 22.139], [2.997, 9.749, 21.853], [0.431, 3.073, 15.69], [5.719, 6.248, 21.656], [5.294, 10.25, 14.535], [4.508, 0.569, 19.404], [1.598, 4.557, 20.044], [8.577, 1.0, 23.668], [4.471, 9.749, 23.242], [7.134, 0.998, 22.142], [0.249, 5.121, 15.683], [8.464, 3.173, 18.815], [9.648, 9.695, 19.822], [7.59, 0.431, 15.46], [2.994, 2.749, 21.854], [2.998, 6.247, 21.853], [5.347, 2.358, 19.586], [5.767, 1.0, 23.614], [1.883, 0.998, 22.138], [0.992, 7.05, 15.669], [4.583, 8.771, 18.376], [8.246, 9.749, 21.859], [1.886, 7.998, 22.139], [9.003, 7.176, 15.245], [8.577, 7.996, 23.667], [0.518, 8.0, 23.611], [7.133, 4.498, 22.139], [7.19, 4.434, 20.01], [3.475, 3.408, 16.805], [1.326, 2.713, 19.417], [5.643, 2.896, 14.053], [10.251, 7.108, 17.336], [1.414, 10.447, 15.865], [7.609, 6.872, 13.652], [0.338, 1.028, 16.1], [5.546, 6.78, 14.364], [1.212, 3.626, 12.162], [0.76, 6.497, 19.289], [7.256, 6.472, 17.626], [1.437, 3.255, 17.512], [4.984, 7.142, 16.529], [0.586, 9.141, 15.838], [2.156, 0.128, 14.562], [2.726, 7.01, 16.507], [6.62, 8.786, 16.129], [6.917, 2.605, 15.802], [7.39, 9.067, 13.775], [4.646, 1.976, 16.282], [2.448, 10.418, 17.023], [6.677, 9.779, 14.922], [8.994, 8.99, 16.684], [3.944, 1.432, 14.247]]}, "notes_on_the_results": {"known_limit": "Where our DFT code holds a lanthanide's 4f shell in the core, it uses pslibrary's PAW files with an added f projector. That projector was set by agreement with VASP, so a repeat in VASP isn't wholly independent. "}, "run_times": ["melt and quench of 2 cells with the learned potential PET-MAD, 64 runs (166 atoms): 2,420 to 5,360 s each on 4 vCPUs (AMD EPYC, Intel Xeon).", "r²SCAN relaxation in our DFT code, 128 runs (166 atoms): 146 to 1,028 s each on 16 vCPUs (AMD EPYC, Intel Xeon).", "HSE06 single point in our DFT code, 4 runs (166 atoms): 544 to 955 s each on 16 vCPUs (AMD EPYC, Intel Xeon)."]}